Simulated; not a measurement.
{"formula": "C14H13N2O6V", "space_group": "P-1", "property": "spin–orbit splittings at the band edges", "method": {"name": "r²SCAN with spin–orbit coupling", "program": "dft", "known_error": "In our tests on 11 semiconductors with no atom heavier than tellurium, r²SCAN's split-off energies were typically 5% under the measured ones (in Carrier and Wei, arXiv:cond-mat/0403409), while its gaps are usually too narrow, and its spin splittings have had only one test against measurement (Sakano et al., arXiv:1205.3005)."}, "notes": ["The bands, and so the gap, were made self-consistent with spin–orbit coupling, with no atom moved.", "The crystal has an inversion, which with time reversal keeps every level twofold, so no band's spins are split.", "Coordinates of k are in the reciprocal axes of the conventional cell."], "caution": "The crystal's structure or ground state is in some doubt; see the notes after the results.", "values": {"r²SCAN_gap_without_the_coupling_eV": 1.32, "r²SCAN_gap_with_the_coupling_eV": 1.32, "valence_top_at": "near k = (−0.33, 0.08, 0.08)", "conduction_bottom_at": "near k = (0.21, −0.08, 0.17)", "valence_spin_splitting_meV": 0, "valence_spin_splitting_coefficient_α_eV_Å": 0, "conduction_spin_splitting_meV": 0, "conduction_spin_splitting_coefficient_α_eV_Å": 0}, "structure": {"cell": {"a": 7.452, "b": 9.774, "c": 9.606, "alpha": 94.67, "beta": 99.75, "gamma": 96.89}, "sites": [["N", "2i", 0.0292, 0.1936, 0.3555], ["N", "2i", 0.0603, 0.0595, 0.3284], ["H", "2i", 0.1269, 0.3872, 0.0432], ["H", "2i", 0.1284, 0.3522, 0.569], ["H", "2i", 0.1998, 0.387, 0.23], ["H", "2i", 0.2425, 0.0853, 0.5164], ["H", "2i", 0.3416, 0.6384, 0.9466], ["H", "2i", 0.3558, 0.3734, 0.8278], ["H", "2i", 0.3612, 0.4462, 0.1236], ["H", "2i", 0.3638, 0.1525, 0.2206], ["H", "2i", 0.3867, -0.0143, 0.1412], ["H", "2i", 0.4128, 0.9159, 0.6139], ["H", "2i", 0.4178, 0.5264, 0.3748], ["H", "2i", 0.4477, 0.1361, 0.0575], ["H", "2i", 0.5299, 0.6882, 0.5902], ["V", "2i", 0.1001, 0.0525, 0.8563], ["C", "2i", 0.0953, 0.7786, 0.7484], ["C", "2i", 0.1579, 0.6454, 0.7462], ["C", "2i", 0.1678, 0.4359, 0.6535], ["C", "2i", 0.1814, 0.0149, 0.4219], ["C", "2i", 0.1786, 0.7905, 0.2833], ["C", "2i", 0.2179, 0.4413, 0.1373], ["C", "2i", 0.2407, 0.8819, 0.4078], ["C", "2i", 0.2399, 0.6594, 0.2726], ["C", "2i", 0.2747, 0.5881, 0.8437], ["C", "2i", 0.2807, 0.452, 0.7831], ["C", "2i", 0.3519, 0.0886, 0.1198], ["C", "2i", 0.3676, 0.8438, 0.519], ["C", "2i", 0.3665, 0.625, 0.3834], ["C", "2i", 0.4305, 0.7175, 0.5057], ["O", "2i", 0.0656, 0.8257, 0.1748], ["O", "2i", 0.0915, 0.5527, 0.6304], ["O", "2i", 0.1655, 0.8678, 0.8579], ["O", "2i", 0.1681, 0.0772, 0.0467], ["O", "2i", 0.1662, 0.5769, 0.1518], ["O", "2i", 0.2693, 0.1205, 0.7936]], "relaxed_in": "r²SCAN+rVV10", "starting_structure": "a measured one from the Crystallography Open Database"}, "ground_state": {"method": "r²SCAN+rVV10", "program": "dft", "energy_above_hull_meV_per_atom": 282, "magnetic_order": "none"}, "notes_on_the_results": {"notes": ["Without the coupling, neither edge is a threefold level that lies clear of the other bands, so no split-off energy is given.", "The remaining notes are on the crystal's structure and ground state.", "Its volume ends 7% smaller than in the measured structure from which it began. The calculation leaves out thermal and zero-point expansion.", "In our tests on crystals of molecules, so narrow a gap in r²SCAN+rVV10 was typically 25 to 40% narrower than HSE06's."]}, "run_times": {"this_property": ["r²SCAN single point, 2 runs (72 atoms): 8 s (18 k-points) and 36 s (60 k-points) on 16 vCPUs.", "r²SCAN single point with band energies, 3 runs (72 atoms, 18 k-points): from 13 s (bands at 15 k-points) to 28 s (bands at 96 k-points) on 16 vCPUs (AMD EPYC), summing to 63 s.", "r²SCAN+SOC single point with band energies (72 atoms, 18 k-points, with a search for the band edges over many further k-points): 24 s on 16 vCPUs (AMD EPYC).", "Together these used 35 vCPU-minutes."]}}